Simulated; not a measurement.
{"formula": "ZnBr2", "space_group": "I4_1/acd", "property": "relaxed structure and ground state", "method": {"name": "LDA", "program": "dft", "in_general": "The crystal is relaxed with density functional theory in a plane-wave PAW code, using LDA, the local density approximation, with spin. DFT starts from a learned potential's guess (PET-MAD or PET-OMat) where that lies near the starting structure, and from the starting structure too where the guess goes far. A few collinear magnetic orders are tried wherever a moment survives, and the relaxation keeps the starting symmetry unless such an order lowers it. All this is at 0 K, for perfectly ordered crystals, without zero-point energy, spin–orbit coupling, a Hubbard U or long-range dispersion forces.", "caveats": ["Its PAW files were made for PBE, and in tests two programs' LDA formation energies typically differed by 0.01 eV per atom, and by 0.02 in oxides."]}, "structure": {"origin_choice": 2, "cell": {"a": 10.918, "c": 21.446}, "sites": [["Zn", "32g", 0.118, 0.1243, 0.3128], ["Br", "16d", 0, 0.25, 0.0051], ["Br", "16e", 0.2485, 0, 0.25], ["Br", "32g", 0.0069, -0.0051, 0.8752]], "relaxed_in": "LDA", "starting_structure": "a measured one from the Crystallography Open Database", "before_relaxation": {"space_group": "I4_1/acd", "origin_choice": 2, "cell": {"a": 11.389, "c": 21.773}, "sites": [["Zn", "32g", 0.1112, 0.1243, 0.3123], ["Br", "16d", 0, 0.25, 0.0043], ["Br", "16e", 0.2366, 0, 0.25], ["Br", "32g", 0.0135, 0.0028, 0.8754]]}}, "values": {"volume_Å3_per_atom": 26.63, "density_g_per_cm3": 4.68, "formation_energy_eV_per_atom": -0.834, "band_gap_eV": 2.95, "least_direct_gap_eV": 2.95, "magnetic_order": "none"}, "measured": ["Measured at an unlisted temperature: a = 11.389 Å and c = 21.773 Å (Zeitschrift für Kristallographie 166, 189, 1984; COD 8104393). The relaxed volume is 9.5% smaller. In the measured cell, the relaxed fractional coordinates put every atom within 0.14 Å of its measured place."], "notes_on_the_results": {"notes": ["Relaxed ZnBr₂: space group I4_1/acd, 48 atoms in the primitive cell, 26.63 Å³ per atom, 4.68 g/cm³", "Neighbours: Zn has 4 Br (3 at 2.38 and 1 at 2.39 Å) [ZnBr₄ tetrahedron, angles 104 to 112°]. Br1 has 2 Zn at 2.38 Å (105° apart). Br2 has 2 Zn at 2.38 Å (107° apart). Br3 has 2 Zn at 2.38 and 2.39 Å (105° apart). The shortest Zn–Zn distance is 3.76 Å.", "DFT ends in this structure both from the starting structure and from a learned potential's guess.", "Formation energy: −0.834 eV per atom, from hcp Zn (space group P6_3/mmc) and solid Br₂ (space group Cmce).", "Magnetism: no moments survive from a start with parallel spins.", "Band gap (LDA): 2.95 eV, direct, at Γ."]}, "run_times": {"this_calculation": ["The learned potential PET-MAD, first guess at the structure, which DFT may not use (48 atoms): 23 s on 4 vCPUs (AMD EPYC).", "LDA single point, 2 runs (48 atoms, 2×2×2 k-mesh, spin-polarised): 70 to 72 s each on 4 vCPUs (Intel Xeon).", "LDA single point (48 atoms, 32 k-points): 28 s on 16 vCPUs (Intel Xeon).", "LDA relaxation, 3 runs (48 atoms): from 15 s (16 k-points, 2 steps) to 21 s (9 k-points, 5 steps) on 16 vCPUs, summing to 57 s.", "LDA single point with band energies, 2 runs (48 atoms, 16 k-points): 15 s (bands at 3 k-points) and 67 s (bands at 31 k-points) on 16 vCPUs (Intel Xeon).", "Together these used 56 vCPU-minutes."]}}